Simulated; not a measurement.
{"subject": "Segregation of B as an interstitial to the Σ3 (111)[1-10] symmetric tilt boundary of NiSi2 (fluorite)", "series": ["Guests as interstitials at the Σ3 (111)[1-10] symmetric tilt boundary of NiSi2 (fluorite), in which the guest changes", "B as an interstitial at the grain boundaries of NiSi2 (fluorite), in which the boundary changes"], "method": "Plane-wave PAW r²SCAN, at a cutoff of 480 eV, with no spin–orbit coupling, zero-point energy or entropy. The periodic cell has 210 sites and one guest for every 0.88 nm² of the boundary, 10.1 Å from its images. Its size is fixed, and its second boundary, whose atoms are held, is 16.4 Å away. The learned potential PET-MAD proposed forms at the boundary from 46 starts. r²SCAN relaxed 6 of those forms, mostly the likeliest to be lowest. The perfect crystal, in a cell of 96 sites, was searched likewise. The potential also started the guest on the host's sites, with that atom pushed into a hole or onto the face, and in further holes. Forms that DFT found lower from those are included. Throughout, the perfect crystal included, the guest is an added atom. It may prefer another sort of site, which isn't compared here. A guest beside a vacancy wasn't tried, and a large one may lie lower there. Relaxations ran to 0.015 eV/Å, looser than the program's default, on 4 k-points with a Gaussian smearing of 0.25 eV. Each energy is a single point on 21 k-points, at a smearing of 0.15 eV, with a search for lower electronic states, extrapolated to no smearing. In those the program solves a few k-points and interpolates to the rest, which isn't its default, and the search's trials take a coarser mesh. The other cells' meshes are about as dense. The other methods are such single points on r²SCAN's lowest structures, scaled to their own volume of NiSi2: PBEsol (360 eV, lengths × 1.0007) and RPBE (360 eV, lengths × 1.0174). Neighbours are an element's atoms up to 1.25 times as far as its nearest. A segregation energy is a form's energy less that of the guest's lowest form in the perfect crystal, so a negative one means that the boundary binds it. Whether the guest would dissolve or precipitate isn't tested.", "known_errors": "In our tests on 6 cases in conducting compounds, twice the area moved the lowest segregation energy by 0.03 eV on average (3% of the mean size, and at most 0.05 eV), and the change in the work of separation by 0.02 eV on average (2% of the mean size, and at most 0.03 eV). Harder searches on other potentials found a form over 0.05 eV lower, in the bulk or at the boundary, in 1 of 20 random cases, and on the faces in 1 of 20. The wider cells were of NiAl, RuAl and TiN, the searches were in those, ZrN and TaN, and neither had a silicide or an antisite. An added guest in a conducting compound has many forms. ", "lab_check": "Too few measurements could be compared to pass or fail our segregation energies in conducting compounds. Against the only one, a loosely measured free energy in NiAl, r²SCAN bound the guest too strongly, by 438% of the measured size.", "clean_boundary": {"method": "r²SCAN", "crystal": "fluorite", "sigma": 3, "disorientation_deg": 60.0, "energy_J_m2": 0.639, "excess_volume_A": 0.82, "work_of_separation_J_m2": 1.59, "roomiest_hole_radius_A": 2.51, "roomiest_hole_radius_in_the_bulk_A": 2.33, "repeat_in_coincidence_cells": 1, "found_by": "A search of 7,980 trials on interatomic potentials, ranked by the learned PET-MAD, varied the grains' slide, the boundary's number of atoms and its repeat, at the crystal's composition. r²SCAN relaxed the lowest candidates, and this is the lowest of those that ended soundly, or the simplest that ties with it."}, "in_the_perfect_crystal": [{"form": "interstitial", "r²SCAN": {"nearest_site_of_the_clean_cell_A": 0.77, "guest_to_neighbours_A": {"Ni": [1.9], "Si": [2.05, 2.06, 2.06, 2.06]}, "guest_Voronoi_volume_A3": 10.6, "largest_move_of_the_host_A": 1.13, "guest_Bader_charge_e": -1.67}}, {"form": "interstitial", "r²SCAN": {"nearest_site_of_the_clean_cell_A": 1.32, "guest_to_neighbours_A": {"Ni": [1.89], "Si": [1.92, 1.92, 2.08, 2.09]}, "guest_Voronoi_volume_A3": 10.3, "largest_move_of_the_host_A": 0.58, "guest_Bader_charge_e": -2.0, "above_the_lowest_eV": 0.1}}], "at_the_boundary": [{"form": "interstitial, on the plane", "such_places_per_nm2": 7.96, "r²SCAN": {"nearest_site_of_the_clean_cell_A": 2.08, "guest_to_neighbours_A": {"Ni": [1.94, 1.94], "Si": [2.53, 2.53, 2.54, 2.54, 2.54, 2.55]}, "guest_Voronoi_volume_A3": 13.9, "largest_move_of_the_host_A": 0.15, "guest_Bader_charge_e": -0.15, "segregation_energy_eV": -3.39}}, {"form": "on a site of Ni, whose atom it has pushed into a hole, 2.1 Å from the plane", "such_places_per_nm2": 15.92, "r²SCAN": {"site_without_the_guest": {"neighbours": "7 Si at a mean 2.31 Å", "Voronoi_volume_A3": 12.6}, "guest_to_the_pushed_atom_A": 1.99, "guest_to_neighbours_A": {"Ni": [1.99], "Si": [2.1, 2.24, 2.25, 2.25, 2.38, 2.38, 2.39]}, "guest_Voronoi_volume_A3": 9.8, "largest_move_of_the_host_but_for_the_pushed_atom_A": 0.12, "guest_Bader_charge_e": -1.33, "segregation_energy_eV": -2.48}}, {"form": "interstitial, on the plane", "such_places_per_nm2": 23.88, "r²SCAN": {"nearest_site_of_the_clean_cell_A": 2.24, "guest_to_neighbours_A": {"Ni": [2.15, 2.16], "Si": [2.17, 2.25, 2.26, 2.3, 2.3]}, "guest_Voronoi_volume_A3": 11.4, "largest_move_of_the_host_A": 1.45, "guest_Bader_charge_e": -0.74, "segregation_energy_eV": -2.27}}, {"form": "near a site of Si, whose atom it has pushed into a hole, 3.3 Å from the plane", "such_places_per_nm2": 15.92, "r²SCAN": {"site_without_the_guest": {"neighbours": "4 Ni at a mean 2.32 Å and 6 Si at a mean 2.70 Å", "Voronoi_volume_A3": 13.9}, "guest_to_the_pushed_atom_A": 1.99, "guest_off_that_site_A": 0.63, "guest_to_neighbours_A": {"Ni": [1.98, 2.46, 2.46, 2.46], "Si": [1.99, 2.35, 2.36, 2.36]}, "guest_Voronoi_volume_A3": 12.2, "largest_move_of_the_host_but_for_the_pushed_atom_A": 0.25, "guest_Bader_charge_e": -0.73, "segregation_energy_eV": -2.09}}, {"form": "on a site of Si, whose atom it has pushed into a hole, 1.2 Å from the plane", "such_places_per_nm2": 15.92, "r²SCAN": {"site_without_the_guest": {"neighbours": "3 Ni at a mean 2.37 Å and 4 Si at a mean 2.58 Å", "Voronoi_volume_A3": 17.7}, "guest_to_the_pushed_atom_A": 2.31, "guest_to_neighbours_A": {"Ni": [2.2, 2.21, 2.35], "Si": [2.26, 2.31, 2.51, 2.57, 2.58]}, "guest_Voronoi_volume_A3": 13.1, "largest_move_of_the_host_but_for_the_pushed_atom_A": 0.45, "guest_Bader_charge_e": -0.39, "segregation_energy_eV": -2.07}}, {"form": "interstitial, 1.3 Å from the plane", "such_places_per_nm2": 15.92, "r²SCAN": {"nearest_site_of_the_clean_cell_A": 1.4, "guest_to_neighbours_A": {"Si": [1.95, 2.22, 2.22, 2.22], "Ni": [2.22, 2.22, 2.22]}, "guest_Voronoi_volume_A3": 12.0, "largest_move_of_the_host_A": 0.55, "guest_Bader_charge_e": -1.03, "segregation_energy_eV": -1.9}}], "lowest_form": {"segregation_energy_eV": {"r²SCAN": -3.39, "PBEsol": -3.31, "RPBE": -2.76}, "agreement": "The methods agree on the sign. In r²SCAN, PBEsol and RPBE the boundary binds the guest. They span 0.63 eV, or 19% of the largest."}, "cohesion": {"method": "The cell is parted at the weakest cut that was found for the clean boundary (others may be as weak) by 13 Å of vacuum, with a dipole correction, and relaxed. The change in the work of separation is the guest's energy on the faces less that in its lowest form at the boundary (Rice and Wang's measure), so a positive one strengthens it and a negative one embrittles it. This is ideal brittle parting, with no plasticity, and it matters only as far as the guest gathers there. r²SCAN relaxed 5 of the potential's forms on the faces.", "lab_check": "Too few measurements could be compared to pass or fail our changes to cohesion in conducting compounds. r²SCAN had the right sign for 0 of 2 guests that mechanical tests find to strengthen NiAl's boundaries, or for 2 of 2 with the guest left where the cut finds it. No other compound was checked.", "doubts": ["Some of these results are doubtful; see the notes after them."], "with_the_guest_in_its_lowest_form_on_or_just_under_either_face": {"form": "added, 0.5 Å beneath the outermost plane of a face that ends in Si, though open to the vacuum, on a site of Si, whose atom it has pushed out", "r²SCAN": {"site_without_the_guest": {"neighbours": "3 Ni at a mean 2.31 Å and 3 Si at a mean 2.60 Å"}, "guest_to_the_pushed_atom_A": 4.84, "guest_off_that_site_A": 0.49, "guest_to_neighbours_A": {"Ni": [2.14, 2.14, 2.15], "Si": [2.31, 2.33, 2.36]}, "largest_move_of_the_host_but_for_the_pushed_atom_A": 0.25, "guest_Bader_charge_e": -0.31, "change_in_work_function_eV": 0.34, "segregation_energy_eV": -2.42}, "change_in_work_of_separation_eV_per_guest": {"r²SCAN": 0.98, "PBEsol": 1.24, "RPBE": 1.02}, "at_this_coverage": {"r²SCAN": {"J_m2": 0.18, "percent_of_the_clean_work": 11.2}}, "agreement": "The methods agree on the sign. In r²SCAN, PBEsol and RPBE it raises the work of separation of the boundary. They span 0.26 eV, or 21% of the largest."}, "with_the_guest_left_where_that_cut_finds_it": {"form": "added, 0.9 Å beyond the outermost plane of a face that ends in Si", "r²SCAN": {"guest_to_neighbours_A": {"Ni": [2.06], "Si": [2.06, 2.06, 2.06]}, "largest_move_of_the_host_A": 0.43, "guest_Bader_charge_e": -1.16, "change_in_work_function_eV": 0.36, "segregation_energy_eV": -2.18}, "change_in_work_of_separation_eV_per_guest": {"r²SCAN": 1.21, "PBEsol": 1.41, "RPBE": 1.17}, "at_this_coverage": {"r²SCAN": {"J_m2": 0.22, "percent_of_the_clean_work": 13.9}}, "agreement": "The methods agree on the sign. In r²SCAN, PBEsol and RPBE it raises the work of this parting, which isn't the easiest. They span 0.24 eV, or 17% of the largest."}, "notes_on_the_results": {"doubts": ["In a form that counts on the faces, the pushed Si atom lies 4.8 Å from the guest. So they're nearly two separate defects, which may gain more by parting further than was allowed."]}}, "structure": {"about": "The lowest form at the boundary, relaxed in r²SCAN, in Å, from the guest outwards. The boundary is normal to z.", "cell": [[9.521, -3.298, 0.0], [7.617, 6.597, 0.0], [0.0, 0.0, 32.734]], "atoms": "B 0.00 0.00 0.00; Ni 0.00 0.01 -1.94; Ni 0.00 0.01 1.94; Si -1.93 -1.12 1.19; Si -1.94 -1.12 -1.19; Si 1.94 -1.11 -1.19; Si 1.94 -1.11 1.19; Si 0.00 2.25 1.19; Si 0.00 2.25 -1.19; Si 0.00 -2.20 2.70; Si 0.00 -2.20 -2.70; Si -1.91 1.11 2.70; Si -1.91 1.11 -2.70; Si 1.91 1.11 -2.70; Si 1.91 1.11 2.70; Si 0.00 0.01 4.25; Si 0.00 0.01 -4.25; Ni 1.91 -3.27 2.08; Ni 1.91 -3.27 -2.08; Ni -3.78 -0.01 2.08; Ni -1.89 -3.28 2.08; Ni -3.79 -0.01 -2.08; Ni -1.90 -3.28 -2.08; Ni 3.80 0.01 -2.08; Ni 1.88 3.29 -2.08; Ni 1.89 3.29 2.08; Ni 3.80 0.01 2.08; Ni -1.90 3.29 2.08; Ni -1.90 3.29 -2.08; Si 0.01 -4.39 -1.20; Si 0.01 -4.39 1.20; Si -3.81 2.20 1.20; Si -3.81 2.20 -1.20; Si 3.81 2.21 -1.20; Si 3.81 2.21 1.20; Si -3.83 -2.21 2.68; Si -3.83 -2.21 -2.68; Si 3.84 -2.20 2.68; Si 3.84 -2.20 -2.68; Si 0.00 4.43 2.68; Si 0.00 4.43 -2.68; Ni 0.00 -2.17 5.10; Ni 0.00 -2.17 -5.10; Ni -1.89 1.10 5.10; Ni -1.89 1.10 -5.10; Ni 1.89 1.10 -5.10; Ni 1.89 1.10 5.10; Si -1.90 -3.29 4.31; Si -1.91 -3.29 -4.31; Si 1.91 -3.28 4.32; Si 1.91 -3.28 -4.32; Si -3.80 0.00 4.32; Si 3.81 0.01 -4.31; Si 3.81 0.01 4.31; Si -3.81 0.00 -4.32; Si -1.90 3.31 4.31; Si -1.90 3.31 -4.31; Si 1.90 3.31 -4.32; Si 1.90 3.31 4.32; Si -5.71 -1.09 1.20; Si -5.71 -1.09 -1.20; Si -1.91 -1.09 5.84; Si 1.91 -1.09 5.84; Si -1.91 -1.10 -5.85; Si 1.91 -1.09 -5.85; Si 0.00 2.21 5.84; Si 0.00 2.21 -5.85; Si 5.71 1.10 -2.65; Si 5.71 1.11 2.65; Ni -3.81 -2.20 5.12; Ni 3.82 -2.19 5.12; Ni 3.82 -2.19 -5.12; Ni -3.81 -2.20 -5.12; Ni 0.00 4.41 5.12; Ni 0.00 4.41 -5.12; Si 0.00 -4.38 5.83; Si 0.00 -4.38 -5.83; Si -3.79 2.21 5.83; Si -3.80 2.21 -5.83; Si 3.80 2.20 -5.83; Si 3.81 2.20 5.83; Si 0.00 -2.18 7.41; Si 0.00 -2.18 -7.41; Si -1.89 1.11 7.41; Si -1.89 1.11 -7.41; Si 1.90 1.11 7.41; Si 1.90 1.11 -7.41; Ni 5.71 1.11 -5.10; Ni 5.72 1.11 5.10; Si -5.71 -1.09 5.85; Si -5.71 -1.09 -5.85; Ni -1.90 -1.09 8.19; Ni 1.91 -1.09 8.19; Ni 1.91 -1.09 -8.19; Ni -1.90 -1.09 -8.19; Ni 0.00 2.21 8.19; Ni 0.00 2.21 -8.19; Si -3.81 -2.19 7.42; Si 3.81 -2.19 7.42; Si -3.81 -2.19 -7.43; Si 3.81 -2.19 -7.43; Si 0.00 4.41 7.42; Si 0.00 4.41 -7.43; Si 0.00 0.01 8.95; Si 0.00 0.01 -8.95; Ni 0.00 -4.38 8.18; Ni 0.00 -4.38 -8.18; Ni -3.80 2.21 8.17; Ni -3.80 2.21 -8.18; Ni 3.80 2.20 8.18; Ni 3.80 2.20 -8.18; Si 5.72 1.11 7.41; Si 5.71 1.11 -7.41; Si -1.91 -3.29 8.95; Si -1.91 -3.29 -8.95; Si 1.90 -3.29 8.95; Si 1.90 -3.29 -8.96; Si 3.81 0.01 8.95; Si 3.81 0.01 -8.95; Si -3.81 0.01 8.95; Si -3.81 0.01 -8.95; Si -1.90 3.32 8.95; Si -1.90 3.32 -8.95; Si 1.90 3.31 8.95; Si 1.90 3.31 -8.95; Ni -5.71 -1.09 8.19; Ni -5.71 -1.09 -8.19; Si 1.90 -1.09 10.54; Si -1.91 -1.09 10.54; Si -1.91 -1.08 -10.54; Si 1.90 -1.08 -10.54; Si 0.00 2.21 10.54; Si 0.00 2.22 -10.54; Ni 0.00 0.01 11.26; Ni 0.00 0.02 -11.26; Si 0.00 -4.38 -10.53; Si 0.00 -4.38 10.53; Si 3.81 2.21 10.53; Si -3.81 2.21 10.53; Si -3.81 2.22 -10.53; Si 3.81 2.21 -10.53; Ni -1.91 -3.29 11.25; Ni -1.91 -3.28 -11.25; Ni 3.81 0.01 11.25; Ni 1.90 -3.28 11.26; Ni 1.90 -3.28 -11.26; Ni 3.81 0.01 -11.25; Ni -3.81 0.02 11.26; Ni -1.91 3.32 11.25; Ni -3.81 0.02 -11.26; Ni -1.90 3.32 -11.25; Ni 1.90 3.31 11.26; Ni 1.91 3.31 -11.26; Si -5.71 -1.08 -10.54; Si -5.71 -1.09 10.54; Si 0.00 -2.18 12.06; Si 0.00 -2.18 -12.06; Si 1.90 1.11 12.06; Si -1.91 1.12 12.06; Si 1.91 1.11 -12.06; Si -1.90 1.12 -12.06; Si 3.81 -2.19 12.06; Si -3.81 -2.18 12.06; Si -3.81 -2.18 -12.06; Si 3.81 -2.18 -12.06; Si 0.00 4.41 12.06; Si 0.00 4.41 -12.06; Si 5.71 1.11 12.06; Si 5.71 1.12 -12.06; Si 0.00 0.02 13.71; Si 0.00 0.02 -13.71; Si -1.90 -3.28 13.71; Si -1.90 -3.28 -13.71; Si 1.91 -3.28 13.71; Si 1.91 -3.28 -13.71; Si 3.81 0.02 13.71; Si -3.81 0.02 13.71; Si -3.81 0.02 -13.71; Si 3.81 0.02 -13.71; Si -1.90 3.32 13.71; Si 1.91 3.32 13.71; Si -1.90 3.32 -13.71; Si 1.91 3.32 -13.71; Ni 0.00 -2.18 14.29; Ni 0.00 -2.18 -14.29; Ni -1.90 1.12 14.29; Ni 1.91 1.12 14.29; Ni -1.90 1.12 -14.29; Ni 1.91 1.12 -14.29; Ni -3.81 -2.18 14.29; Ni 3.81 -2.18 14.29; Ni -3.81 -2.18 -14.29; Ni 3.81 -2.18 -14.29; Ni 0.00 4.42 14.29; Ni 0.00 4.42 -14.29; Si -1.90 -1.08 15.17; Si 1.91 -1.08 15.17; Si -1.90 -1.08 -15.17; Si 1.91 -1.08 -15.17; Si 0.00 2.22 15.17; Si 0.00 2.22 -15.17; Ni 5.71 1.12 14.29; Ni 5.71 1.12 -14.29; Si 0.00 -4.38 15.17; Si 0.00 -4.38 -15.17; Si -3.81 2.22 15.17; Si 3.81 2.22 15.17; Si -3.81 2.22 -15.17; Si 3.81 2.22 -15.17; Si -5.71 -1.08 15.17; Si -5.71 -1.08 -15.17"}, "run_times": ["relaxations with the learned potential PET-MAD, which propose the guest's sites, 4 runs (96 to 210 atoms): 186 to 339 s each on 16 vCPUs (AMD EPYC, Intel Xeon).", "r²SCAN relaxation, 12 runs (96 to 97 atoms): 52 to 329 s each on 8 vCPUs (AMD EPYC, Intel Xeon).", "r²SCAN single point, with a search for lower electronic states, in the DFT code, 3 runs (96 to 97 atoms): 416 to 575 s each on 8 vCPUs (AMD EPYC, Intel Xeon).", "PBEsol stresses of the perfect crystal, for its lattice, in the DFT code (3 atoms): 6 s on 16 vCPUs (AMD EPYC).", "PBEsol single point, with a search for lower electronic states, in the DFT code, 2 runs (96 to 97 atoms): 155 to 204 s each on 8 vCPUs (AMD EPYC, Intel Xeon).", "RPBE stresses of the perfect crystal, for its lattice, in the DFT code (3 atoms): 6 s on 16 vCPUs (AMD EPYC).", "RPBE single point, with a search for lower electronic states, in the DFT code, 2 runs (96 to 97 atoms): 210 to 226 s each on 8 vCPUs (AMD EPYC, Intel Xeon).", "r²SCAN relaxation, 4 runs (210 to 211 atoms): 12 to 20 s each on one H200.", "r²SCAN relaxation, 11 runs (210 to 211 atoms): 122 to 277 s each on 16 vCPUs (AMD EPYC, Intel Xeon).", "r²SCAN relaxation, 13 runs (210 to 211 atoms): 12 to 27 s each on one H100.", "r²SCAN single point, with a search for lower electronic states, in the DFT code, in which at least one calculation stopped for want of memory (210 atoms): 977 s on 16 vCPUs (AMD EPYC).", "r²SCAN single point, with a search for lower electronic states, in the DFT code, 3 runs (210 to 211 atoms): 56 to 86 s each on one H200.", "r²SCAN single point, with a search for lower electronic states, in the DFT code, 6 runs (211 atoms): 765 to 932 s each on 16 vCPUs (AMD EPYC).", "PBEsol single point, with a search for lower electronic states, in the DFT code, 3 runs (210 to 211 atoms): 23 to 28 s each on one H200.", "RPBE single point, with a search for lower electronic states, in the DFT code, 4 runs (210 to 211 atoms): 23 to 42 s each on one H200.", "r²SCAN single point, with a search for lower electronic states, in the DFT code (211 atoms): 88 s on one H100.", "PBEsol single point, with a search for lower electronic states, in the DFT code, 2 runs (210 to 211 atoms): 31 to 49 s each on one H100.", "RPBE single point, with a search for lower electronic states, in the DFT code (211 atoms): 37 s on one H100."]}